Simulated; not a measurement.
{"formula": "Rb3NaTh2S6", "space_group": "C2/m", "property": "band gap", "method": {"name": "HSE06, without phonons or spin–orbit coupling, but for the values that name the coupling", "program": "dft", "known_error": "In our tests on 150 semiconductors to which it gave 1 to 4 eV, HSE06 missed the measured gap by 0.3 eV on average, and was up to about 1 eV too narrow in ionic ones."}, "notes": ["The change that spin–orbit coupling makes to the gap is from HSE06 made self-consistent with it.", "Coordinates of k are in the reciprocal axes of the conventional cell."], "structure": {"cell": {"a": 7.295, "b": 12.628, "c": 7.965, "beta": 107.55}, "sites": [["Rb", "2a", 0, 0, 0], ["Rb", "4g", 0, 0.3436, 0], ["Na", "2d", 0, 0.5, 0.5], ["Th", "4h", 0, 0.1675, 0.5], ["S", "4i", 0.2119, 0, 0.696], ["S", "8j", 0.2452, 0.3218, 0.7018]], "relaxed_in": "r²SCAN+rVV10", "starting_structure": "a calculated one from the Alexandria database"}, "values": {"band_gap_eV": 3.88, "gap_type": "direct", "valence_top_at": "zone-boundary point k = (0, 1, 0)", "conduction_bottom_at": "zone-boundary point k = (0, 1, 0)", "least_direct_gap_eV": 3.88, "band_gap_with_spin_orbit_eV": 3.85, "least_direct_gap_with_spin_orbit_eV": 3.85}, "ground_state": {"method": "r²SCAN+rVV10", "program": "dft", "energy_above_hull_meV_per_atom": 0, "band_gap_eV": 3.3, "band_gap_with_spin_orbit_eV": 3.27, "magnetic_order": "none"}, "notes_on_the_results": {"notes": ["The valence bands are as high at the zone-boundary point k = (0.5, 0.5, 0), to within 0.01 eV.", "The conduction bands are as low at the zone-boundary point k = (0.5, 0.5, −0.5), to within 0.01 eV."]}, "run_times": {"this_property": ["HSE06 single point with band energies, 2 runs (12 atoms, 18 k-points): 10 s (bands at 3 k-points) and 15 s (bands at 6 k-points) on 16 vCPUs (AMD EPYC).", "HSE06+SOC single point with band energies (12 atoms, 18 k-points, bands at 3 k-points): 86 s on 16 vCPUs (AMD EPYC).", "Together these used 30 vCPU-minutes."]}}